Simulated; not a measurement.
{"film": "amorphous InGaZnO₄ (cooled at 3 K/ps)", "defect": "one added H", "method": "Plane-wave PAW DFT in VASP 6.6.1, with the potentials In_d, Ga_d_GW, Zn, O and H, at 450 eV, in a periodic amorphous cell of about 72 metal atoms, made self-consistent at the one k-point (¼, ¼, ¼). Each run begins with a rough one in PBEsol, which in a charged cell gives a BRMIX warning, as it starts from neutral atoms. Every run is a single point at a structure that r²SCAN relaxed in our DFT code, in a cell that a learned potential had quenched. A defect's structure is a minimum from a search about one site. It needn't be the lowest there, nor its charge the stable one. The cell has one defect for about 100 O, and a uniform background cancels any charge. Its O are matched to the perfect film's by the least movement, which also names any vacant site, and a distance from the defect is from the nearest of that site and its H. r²SCAN and LAK are meta-GGAs, and HSE06 is a screened hybrid. A quadrupole coupling, as NMR sees it, is C_Q = eQV_zz/h, where V_zz is the largest principal value in size of the electric field gradient at the nucleus, with the atoms at rest and no spin. η is that tensor's asymmetry, from 0 to 1, and near 1 the sign of C_Q means little. Q is 2.85783 for ²H, −25.58 for ¹⁷O, 772 for ¹¹⁵In, 107 for ⁷¹Ga and 122 for ⁶⁷Zn, in mb (Pyykkö, Mol. Phys. 116, 1328, 2018), the last good to 8%. The cores are frozen, so their polarisation is left out. The atoms described are any H, any hydroxyl's O, the nearest metal to any H on metal and, where electrons are trapped, the nearby metal or pair of metals whose spheres gain most s electrons in r²SCAN. Beside an H, those must also match the metals that hold the electrons in our DFT code. If that leaves no O or no metal, the most changed one is added, which is that within 4 Å whose 1s level the defect moves most, up or down. In, Ga and Zn count as bonded to O within 2.65, 2.35 and 2.5 Å, and to H within 2.45, 2.2 and 2.25, and H to O within 1.3.", "film's_making": "The film is modelled by 8 cubic, periodic and stoichiometric cells of 168 atoms, with no surface and no hydrogen of their own. A learned potential cooled each from a melt, at 3 K/ps from 1,900 to 700 K, at no pressure. r²SCAN relaxed the cells to zero pressure, though a cube keeps a shear stress of about 1 GPa, and aged them: it put a vacancy (neutral, and +2) or a proton at each O, or a hydride beside each metal atom, relaxed, undid that and relaxed again, and kept any form that was over 0.04 eV lower with no O–O or metal–metal bond. A wider search can still find lower ones. A sputtered or ALD film isn't made so, and its structure may differ.", "known_errors": "Against PySCF's r²SCAN with all electrons in 11 small molecules, the gradients at In, Ga and Zn were on average 10 to 12% too small with the usual potentials, and 2 to 4% with semicore ones, which free the next s and p shells. With either they were about 4% too small at O, and 3% too large at H. In four cells of amorphous InGaZnO₄, semicore potentials raised In's by 10%, Ga's by 9% and Zn's by 4%. No value here is corrected for that. In five defects' cells with the usual potentials, a cutoff of 600 eV or four k-points moved an element's in r²SCAN by under 1% on average. No larger cell was tried, and no second code has repeated a film.", "lab_check": "Against seven measured couplings of Zn, Ga and O in crystalline oxides and hydroxides, r²SCAN's median miss was 20%, which misses our bar of 15%, LAK's 20% and HSE06's 18%. r²SCAN's were 20 to 26% too small at three Ga, 43% at the one Zn, and up to 17% too large at three O. With semicore potentials, which we tried afterwards, its median miss was 18%. We found none at In or H, or in a film.", "series": "Quadrupole couplings: added H atoms in amorphous InGaZnO₄ (cooled at 3 K/ps)", "cell": {"name": "cell 6, site 120", "atoms_with_no_defect": "In24 Ga24 Zn24 O96", "side_Å": 12.9, "film's_density_g/cm³": 5.88}, "charge": "+1", "hydrogen_is": "a hydroxyl", "atoms_within_4_Å_of_the_defect_or_described_below,_by_their_numbers_in_this_cell,_xyz_in_Å": "H 168: 0.00 0.00 0.00; O 120: -0.76 -0.12 0.61; O 142: 1.42 0.77 -0.92; O 151: 1.32 -2.07 0.04; In 15: 1.32 2.04 0.91; In 5: -0.56 -2.30 1.12; In 3: -2.57 -0.08 -0.53; Zn 68: 0.51 0.24 -2.68; O 87: 0.08 -1.62 -2.47; Zn 62: 2.83 -0.78 -0.51; O 82: -2.13 -2.21 -0.44; O 123: 1.25 0.87 2.73; O 139: -1.12 1.26 -2.85; O 116: -2.62 1.97 -0.68; O 145: 3.19 0.17 1.14; O 109: 0.03 3.33 -0.72; Ga 43: -0.32 0.37 3.41; O 75: -0.58 -1.43 3.09; Ga 26: 1.06 -3.10 -1.47; O 74: -0.47 3.05 1.97; Ga 44: -1.40 2.87 -1.93; Ga 37: 2.80 1.70 -1.81; Ga 32: -1.71 -2.40 -2.38", "nuclei": [{"nucleus": "²H of atom 168", "is": "a hydroxyl's H", "neighbours_(and_how_many_O_each_metal_has)": "nearest O at 0.979 and 1.86 Å; its O has In at 2.14 Å (5 O), In at 2.25 Å (5 O)", "C_Q_MHz": {"r²SCAN": 0.251, "LAK": 0.25, "HSE06": 0.252}, "η": {"r²SCAN": 0.03, "LAK": 0.03, "HSE06": 0.03}}, {"nucleus": "¹⁷O of atom 120", "is": "a hydroxyl's O", "neighbours_(and_how_many_O_each_metal_has)": "In at 2.14 Å (5 O), In at 2.25 Å (5 O); H at 0.979 Å", "from_the_defect_Å": 0.98, "in_the_perfect_film": "Ga at 1.93 Å (4 O), In at 2.11 Å (5 O), In at 2.20 Å (5 O)", "moved_from_there_Å": 0.53, "in_the_perfect_film_in_r²SCAN": {"C_Q_MHz": 3.82, "η": 0.66}, "C_Q_MHz": {"r²SCAN": -5.4, "LAK": -5.67, "HSE06": -5.41}, "η": {"r²SCAN": 0.48, "LAK": 0.42, "HSE06": 0.51}}, {"nucleus": "⁷¹Ga of atom 43", "is": "the most changed metal within 4 Å", "neighbours": "O at 1.78, 1.83, 1.85 and 1.95 Å; nearest metal Ga at 3.00 Å", "from_the_defect_Å": 3.45, "in_the_perfect_film": "O at 1.81, 1.84, 1.87 and 1.93 Å; nearest metal Zn at 2.95 Å", "moved_from_there_Å": 0.51, "in_the_perfect_film_in_r²SCAN": {"C_Q_MHz": -22.6, "η": 0.76}, "C_Q_MHz": {"r²SCAN": -30.2, "LAK": -30.3, "HSE06": -31.4}, "η": {"r²SCAN": 0.94, "LAK": 0.95, "HSE06": 0.92}}], "other_atoms_within_4_Å": {"columns": "the atom (and its neighbours), its distance from the defect in Å, C_Q in MHz in the perfect film in r²SCAN, the same here in r²SCAN, LAK and HSE06, and η here in r²SCAN", "rows": ["O 142 (InGaZn2) 1.86 -2.23 2.26 2.14 2.42 0.89", "O 151 (InGaZn2) 2.45 4.47 4.45 4.29 4.55 0.35", "In 15 (6 O, was 7 O) 2.60 -191 -153 -151 -161 0.88", "In 5 (5 O) 2.62 -248 -210 -207 -222 0.69", "In 3 (5 O) 2.62 -259 -216 -215 -226 0.47", "Zn 68 (4 O) 2.74 16.9 19.0 19.3 19.4 0.09", "O 87 (InGa2Zn) 2.96 2.71 2.86 2.78 2.88 0.13", "Zn 62 (5 O) 2.98 11.3 11.5 11.9 11.7 0.88", "O 82 (In3Ga) 3.10 2.55 2.80 2.74 2.88 0.37", "O 123 (In2Ga) 3.13 4.01 4.91 4.57 5.17 0.22", "O 139 (Ga2Zn) 3.31 5.22 5.13 4.82 5.30 0.15", "O 116 (InGa2) 3.35 5.48 5.37 4.96 5.62 0.19", "O 145 (In2Zn, was In3Zn) 3.40 -2.62 -2.95 2.74 -3.17 0.99", "O 109 (In2GaZn) 3.40 -2.39 -2.47 -2.42 -2.53 0.21", "O 75 (InGa2) 3.45 2.87 4.18 3.89 4.39 0.33", "Ga 26 (5 O) 3.59 -17.2 -17.5 -17.6 -18.2 0.65", "O 74 (InGaZn2) 3.66 2.91 2.96 2.84 3.06 0.40", "Ga 44 (5 O) 3.73 -6.7 -6.2 -6.3 -6.6 0.69", "Ga 37 (5 O) 3.74 -16.1 -15.6 -15.7 -16.2 0.79", "Ga 32 (6 O) 3.79 13.5 15.1 15.4 15.6 0.42"]}, "run_times": ["r²SCAN ground state, with core levels and field gradients, in VASP, 2 runs (168 to 169 atoms): 781 to 799 s each on 16 vCPUs (AMD EPYC).", "LAK ground state, with core levels and field gradients, in VASP (169 atoms): 1,186 s on 16 vCPUs (AMD EPYC).", "HSE06 ground state, with core levels and field gradients, in VASP (169 atoms): 3,216 s on 16 vCPUs (Intel Xeon)."]}